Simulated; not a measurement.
{"series": "Ions by the loss of Cl from MClI3, in the gas", "what_changes": "the central atom, M", "about": "These values are gathered from the members' own records, and the series may have further members that aren't given here. A pair of members is compared in the methods that have both. The methods disagree on it if two put it in opposite orders, each by more than any stated margin, and it's otherwise too close to tell if one is within that margin. Signs are counted likewise. A percentage is null where the mean size is within the margin. Agreement between methods doesn't show that they're right.", "quantities": [{"quantity": "the threshold at 0 K of dissociative attachment, with the electron on what is lost, in eV", "methods_and_checks": ["A threshold is the least energy that an electron has to bring for the parts at rest, with no barrier or resonance calculated, and a negative one means that the step gives out energy. Single points in PySCF, in a triple-zeta basis with diffuse functions (quadruple zeta for CCSD(T)), on ωB97X-D3(BJ) structures, with a shared spin–orbit shift and, unless the value is vertical, zero-point energy. A member may never have been made. Each ion has the lowest form that any start reached. Other isomers weren't searched for, and may lie lower. Thresholds of attachment aren't checked against measurements."], "members": [{"member": "e⁻ + CClI3 → CI3 + Cl⁻", "ωB97M-V": -0.74, "PBE0-D3(BJ)": -0.81, "r²SCAN-D4": -0.97, "B2GP-PLYP-D3(BJ)": -0.74, "CCSD(T)": -0.77}, {"member": "e⁻ + SiClI3 → SiI3 + Cl⁻", "ωB97M-V": 0.77, "PBE0-D3(BJ)": 0.66, "r²SCAN-D4": 0.57, "B2GP-PLYP-D3(BJ)": 0.7, "CCSD(T)": 0.73}, {"member": "e⁻ + GeClI3 → GeI3 + Cl⁻", "ωB97M-V": -0.08, "PBE0-D3(BJ)": -0.09, "r²SCAN-D4": -0.18, "B2GP-PLYP-D3(BJ)": -0.04, "CCSD(T)": -0.01}, {"member": "e⁻ + SnClI3 → SnI3 + Cl⁻", "ωB97M-V": -0.17, "PBE0-D3(BJ)": -0.2, "r²SCAN-D4": -0.28, "B2GP-PLYP-D3(BJ)": -0.19, "CCSD(T)": -0.12}], "agreement": {"margin": 0.05, "all methods": {"on_each_member's_sign": {"agree": 3, "disagree": 0, "too_close_to_tell": 1}, "on_each_pair's_order": {"agree": 6, "disagree": 0}}, "PBE0-D3(BJ) against ωB97M-V": {"on_each_member's_sign": {"agree": 4, "disagree": 0}, "on_each_pair's_order": {"agree": 6, "disagree": 0}, "mean_difference": -0.055, "mean_absolute_difference_as_percent_of_the_mean_size": 12.5, "mean_absolute_difference_in_changes_between_members_as_percent_of_their_mean_size": 7.4}, "r²SCAN-D4 against ωB97M-V": {"on_each_member's_sign": {"agree": 4, "disagree": 0}, "on_each_pair's_order": {"agree": 6, "disagree": 0}, "mean_difference": -0.16, "mean_absolute_difference_as_percent_of_the_mean_size": 36.4, "mean_absolute_difference_in_changes_between_members_as_percent_of_their_mean_size": 10.4}, "B2GP-PLYP-D3(BJ) against ωB97M-V": {"on_each_member's_sign": {"agree": 3, "disagree": 0, "too_close_to_tell": 1}, "on_each_pair's_order": {"agree": 6, "disagree": 0}, "mean_difference": -0.0125, "mean_absolute_difference_as_percent_of_the_mean_size": 7.4, "mean_absolute_difference_in_changes_between_members_as_percent_of_their_mean_size": 7.6}, "CCSD(T) against ωB97M-V": {"on_each_member's_sign": {"agree": 3, "disagree": 0, "too_close_to_tell": 1}, "on_each_pair's_order": {"agree": 6, "disagree": 0}, "mean_difference": 0.0125, "mean_absolute_difference_as_percent_of_the_mean_size": 10.8, "mean_absolute_difference_in_changes_between_members_as_percent_of_their_mean_size": 8.9}}}, {"quantity": "the threshold at 0 K of dissociative ionisation, in eV", "methods_and_checks": ["A threshold is the least energy that an electron has to bring for the parts at rest, with no barrier or resonance calculated, and a negative one means that the step gives out energy. Single points in PySCF, in a triple-zeta basis with diffuse functions (quadruple zeta for CCSD(T)), on ωB97X-D3(BJ) structures, with a shared spin–orbit shift and, unless the value is vertical, zero-point energy. A member may never have been made. Each ion has the lowest form that any start reached. Other isomers weren't searched for, and may lie lower. The check that follows covers only the members that are marked as within it. On 16 measured thresholds of dissociative ionisation (of halomethanes, three hydrides and three carbonyls), ωB97M-V is off by a mean of 0.25 eV (2.1%), which passes the limit of 3% that was set beforehand, as do its trends."], "members": [{"member": "e⁻ + CClI3 → CI3⁺ + Cl + 2 e⁻", "note": "It's within the check.", "ωB97M-V": 10.38, "PBE0-D3(BJ)": 10.2, "r²SCAN-D4": 10.03, "B2GP-PLYP-D3(BJ)": 10.12, "CCSD(T)": 10.21}, {"member": "e⁻ + SiClI3 → SiI3⁺ + Cl + 2 e⁻", "ωB97M-V": 11.58, "PBE0-D3(BJ)": 11.47, "r²SCAN-D4": 11.45, "B2GP-PLYP-D3(BJ)": 11.38, "CCSD(T)": 11.46}, {"member": "e⁻ + GeClI3 → GeI3⁺ + Cl + 2 e⁻", "ωB97M-V": 11.16, "PBE0-D3(BJ)": 11.06, "r²SCAN-D4": 11.05, "B2GP-PLYP-D3(BJ)": 10.99, "CCSD(T)": 11.06}, {"member": "e⁻ + SnClI3 → SnI3⁺ + Cl + 2 e⁻", "ωB97M-V": 11.15, "PBE0-D3(BJ)": 11.03, "r²SCAN-D4": 11.07, "B2GP-PLYP-D3(BJ)": 10.96, "CCSD(T)": 11.04}], "agreement": {"margin": 0.05, "all methods": {"on_each_member's_sign": {"agree": 4, "disagree": 0}, "on_each_pair's_order": {"agree": 5, "disagree": 0, "too_close_to_tell": 1}}, "PBE0-D3(BJ) against ωB97M-V": {"on_each_member's_sign": {"agree": 4, "disagree": 0}, "on_each_pair's_order": {"agree": 5, "disagree": 0, "too_close_to_tell": 1}, "mean_difference": -0.128, "mean_absolute_difference_as_percent_of_the_mean_size": 1.2, "mean_absolute_difference_in_changes_between_members_as_percent_of_their_mean_size": 6.9}, "r²SCAN-D4 against ωB97M-V": {"on_each_member's_sign": {"agree": 4, "disagree": 0}, "on_each_pair's_order": {"agree": 5, "disagree": 0, "too_close_to_tell": 1}, "mean_difference": -0.168, "mean_absolute_difference_as_percent_of_the_mean_size": 1.5, "mean_absolute_difference_in_changes_between_members_as_percent_of_their_mean_size": 23.0}, "B2GP-PLYP-D3(BJ) against ωB97M-V": {"on_each_member's_sign": {"agree": 4, "disagree": 0}, "on_each_pair's_order": {"agree": 5, "disagree": 0, "too_close_to_tell": 1}, "mean_difference": -0.205, "mean_absolute_difference_as_percent_of_the_mean_size": 1.9, "mean_absolute_difference_in_changes_between_members_as_percent_of_their_mean_size": 7.8}, "CCSD(T) against ωB97M-V": {"on_each_member's_sign": {"agree": 4, "disagree": 0}, "on_each_pair's_order": {"agree": 5, "disagree": 0, "too_close_to_tell": 1}, "mean_difference": -0.125, "mean_absolute_difference_as_percent_of_the_mean_size": 1.1, "mean_absolute_difference_in_changes_between_members_as_percent_of_their_mean_size": 6.1}}}, {"quantity": "the threshold at 0 K of dissociative attachment, with the electron on what remains, in eV", "methods_and_checks": ["A threshold is the least energy that an electron has to bring for the parts at rest, with no barrier or resonance calculated, and a negative one means that the step gives out energy. Single points in PySCF, in a triple-zeta basis with diffuse functions (quadruple zeta for CCSD(T)), on ωB97X-D3(BJ) structures, with a shared spin–orbit shift and, unless the value is vertical, zero-point energy. A member may never have been made. Each ion has the lowest form that any start reached. Other isomers weren't searched for, and may lie lower. Thresholds of attachment aren't checked against measurements."], "members": [{"member": "e⁻ + CClI3 → CI3⁻ + Cl", "ωB97M-V": 0.47, "PBE0-D3(BJ)": 0.39, "r²SCAN-D4": 0.19, "B2GP-PLYP-D3(BJ)": 0.39, "CCSD(T)": 0.29}, {"member": "e⁻ + SiClI3 → SiI3⁻ + Cl", "ωB97M-V": 1.01, "PBE0-D3(BJ)": 1.06, "r²SCAN-D4": 1.1, "B2GP-PLYP-D3(BJ)": 1.05, "CCSD(T)": 1.01}, {"member": "e⁻ + GeClI3 → GeI3⁻ + Cl", "ωB97M-V": -0.31, "PBE0-D3(BJ)": -0.24, "r²SCAN-D4": -0.25, "B2GP-PLYP-D3(BJ)": -0.22, "CCSD(T)": -0.26}, {"member": "e⁻ + SnClI3 → SnI3⁻ + Cl", "ωB97M-V": -0.5, "PBE0-D3(BJ)": -0.48, "r²SCAN-D4": -0.47, "B2GP-PLYP-D3(BJ)": -0.55, "CCSD(T)": -0.51}], "agreement": {"margin": 0.05, "all methods": {"on_each_member's_sign": {"agree": 4, "disagree": 0}, "on_each_pair's_order": {"agree": 6, "disagree": 0}}, "PBE0-D3(BJ) against ωB97M-V": {"on_each_member's_sign": {"agree": 4, "disagree": 0}, "on_each_pair's_order": {"agree": 6, "disagree": 0}, "mean_difference": 0.015, "mean_absolute_difference_as_percent_of_the_mean_size": 9.6, "mean_absolute_difference_in_changes_between_members_as_percent_of_their_mean_size": 9.0}, "r²SCAN-D4 against ωB97M-V": {"on_each_member's_sign": {"agree": 4, "disagree": 0}, "on_each_pair's_order": {"agree": 6, "disagree": 0}, "mean_difference": -0.025, "mean_absolute_difference_as_percent_of_the_mean_size": 20.1, "mean_absolute_difference_in_changes_between_members_as_percent_of_their_mean_size": 21.5}, "B2GP-PLYP-D3(BJ) against ωB97M-V": {"on_each_member's_sign": {"agree": 4, "disagree": 0}, "on_each_pair's_order": {"agree": 6, "disagree": 0}, "mean_difference": 0.0, "mean_absolute_difference_as_percent_of_the_mean_size": 11.4, "mean_absolute_difference_in_changes_between_members_as_percent_of_their_mean_size": 11.3}, "CCSD(T) against ωB97M-V": {"on_each_member's_sign": {"agree": 4, "disagree": 0}, "on_each_pair's_order": {"agree": 6, "disagree": 0}, "mean_difference": -0.035, "mean_absolute_difference_as_percent_of_the_mean_size": 10.5, "mean_absolute_difference_in_changes_between_members_as_percent_of_their_mean_size": 13.2}}}]}